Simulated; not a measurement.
{"formula": "Sc7C5", "space_group": "C2/m", "property": "surface energy and work function", "of": {"face": "(0 0 1)", "terminations": ["Sc, with C at 0.58 Å beneath it as cut", "Sc, with C at 0.22 Å beneath it as cut"]}, "method": {"name": "r²SCAN on a slab", "program": "dft", "known_error": "In our r²SCAN tests, work functions were 0.2 eV too low on average and up to 0.7 (37 faces of 16 crystals), and five elements' mean surface energies within 21% of measurement; compounds' are untested."}, "notes": ["The surface stress is rough: in our test on one face of a metal, it went from 0.8 to 1.9 N/m with the mesh and the thickness.", "The slab's two sides differ, so its energy and stress are their means, and any pair of numbers is in the order of the terminations.", "The slab is bare and stoichiometric. A learned potential (PET-OMat) chose its cut and starting positions, from which r²SCAN relaxed it, with its middle held. A reconstruction may have been missed, and no other thickness was tried."], "structure": {"cell": {"a": 10.917, "b": 3.316, "c": 9.795, "beta": 106.17}, "sites": [["Sc", "2a", 0, 0, 0], ["Sc", "4i", 0.1511, 0, 0.5542], ["Sc", "4i", 0.2347, 0, 0.8642], ["Sc", "4i", 0.4541, 0, 0.714], ["C", "2d", 0, 0.5, 0.5], ["C", "4i", 0.1913, 0, 0.309], ["C", "4i", 0.3849, 0, 0.0746]], "relaxed_in": "r²SCAN", "starting_structure": "a calculated one from the Alexandria database", "slab": {"atoms": 24, "thickness_A": 18.8, "surface_cell": {"a": 3.32, "b": 5.7, "gamma": 106.9}}}, "values": {"mean_surface_energy_J_per_m2": 1.23, "work_function_eV": [3.22, 2.89], "mean_tensile_surface_stress_averaged_over_directions_N_per_m": -0.2, "outer_atoms_move_out_from_slab_middle_A": [{"Sc": -0.05}, {"Sc": -0.05}]}, "ground_state": {"method": "r²SCAN", "program": "dft", "energy_above_hull_meV_per_atom": 83, "magnetic_order": "none"}, "notes_on_the_results": {"notes": ["The cut breaks 33.2 Sc–Sc (2.92 to 3.43 Å) and 16.6 Sc–C (2.31 to 2.65 Å) bonds per nm², besides 5.5 Sc–C (3.16 Å) contacts, for the two new faces together.", "Another cut of this face gives 1.51 J/m²."]}, "run_times": {"this_property": ["The learned potential PET-OMat, first guess at the structure, which DFT may not use (12 atoms): 11 s on 4 vCPUs (Intel Xeon).", "The learned potential PET-OMat, screening and relaxations of candidate slabs, 3 runs (at most 112 atoms): from 60 s (1 face) to 9.0 min (14 faces) on 16 vCPUs, summing to 11 min.", "r²SCAN relaxation in a fixed cell, 4 runs (cell with vacuum): from 48 s (24 atoms, 121 k-points, 5 steps) to 2.6 min (48 atoms, 33 k-points, 7 steps) on 16 vCPUs (AMD EPYC), summing to 7.1 min.", "r²SCAN single point (48 atoms, 68 k-points, cell with vacuum): 7 s on one H100 GPU.", "r²SCAN single point, 3 runs (12 atoms): from 2.6 min (1,190 k-points) to 3.0 min (1,428 k-points) on 4 vCPUs (Intel Xeon), summing to 8.2 min.", "r²SCAN single point, 4 runs: from 65 s (24 atoms, 170 k-points, cell with vacuum) to 91 s (60 atoms, 51 k-points, cell with vacuum) on 16 vCPUs (AMD EPYC), summing to 5.3 min.", "Together these used 6.9 vCPU-hours and 7 s of an H100.", "These runs were for 4 cuts of its faces together."]}}